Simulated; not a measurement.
{"formula": "BAs", "space_group": "F-43m", "property": "relaxed structure and ground state", "method": {"name": "optB88-vdW", "program": "VASP 6.6.1", "in_general": "The crystal is relaxed with density functional theory in VASP, a plane-wave PAW code, using optB88-vdW, a nonlocal van der Waals functional, with spin. DFT starts from a learned potential's guess (PET-MAD or PET-OMat) where that lies near the starting structure, and from the starting structure too where the guess goes far. A few collinear magnetic orders are tried wherever a moment survives, and the relaxation keeps the starting symmetry unless such an order lowers it. All this is at 0 K, for perfectly ordered crystals, without zero-point energy, spin–orbit coupling or a Hubbard U. VASP gives the energies, forces and stresses, and our own optimiser moves the atoms and the cell, with the stress corrected for the finite cutoff."}, "values": {"volume_Å3_per_atom": 13.93, "density_g_per_cm3": 5.11, "formation_energy_eV_per_atom": -0.043, "band_gap_eV": 1.31, "least_direct_gap_eV": 3.29, "magnetic_order": "none"}, "structure": {"cell": {"a": 4.812}, "sites": [["B", "4a", 0, 0, 0], ["As", "4c", 0.25, 0.25, 0.25]], "relaxed_in": "optB88-vdW", "starting_structure": "a measured one from the Crystallography Open Database", "before_relaxation": {"space_group": "F-43m", "cell": {"a": 4.777}, "sites": [["B", "4a", 0, 0, 0], ["As", "4c", 0.25, 0.25, 0.25]]}}, "measured": ["Measured at an unlisted temperature: a = 4.777 Å (Wyckoff, Crystal Structures, volume 1, 1963; COD 9008833). The relaxed volume is 2.2% larger."], "notes_on_the_results": {"notes": ["Relaxed BAs: space group F-43m, 2 atoms in the primitive cell, 13.93 Å³ per atom, 5.11 g/cm³", "Neighbours: B has 4 As at 2.08 Å. As has 4 B at 2.08 Å.", "Formation energy: −0.043 eV per atom, from α-rhombohedral B (space group R-3m) and grey As (space group R-3m).", "Magnetism: no moments survive from a start with parallel spins.", "Band gap (optB88-vdW): 1.31 eV, indirect, from Γ to a point near k = (0.78, 0, 0). The least direct gap is 3.29 eV, at Γ. Here k is in the reciprocal axes of the conventional cell."]}, "run_times": {"this_calculation": ["VASP, optB88-vdW single point, 2 runs (2 atoms): 8 s (9×9×9 k-mesh) and 10 s (6×6×6 k-mesh, spin-polarised, light settings) on 16 vCPUs.", "The learned potential PET-OMat, finite-difference Hessian to precondition DFT's relaxation (2 atoms): 11 s on 4 vCPUs (AMD EPYC).", "VASP, optB88-vdW relaxation (2 atoms, 6×6×6 k-mesh, 3 steps): 16 s on 16 vCPUs (AMD EPYC).", "VASP, optB88-vdW single point with band energies (2 atoms, 7×7×7 k-mesh, bands at 81 k-points): 11 s on 16 vCPUs (AMD EPYC).", "Together these used 13 vCPU-minutes."]}}